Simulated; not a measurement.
{"formula": "ZrFe4Sn", "space_group": "F-43m", "property": "optical response and colour of a metal", "method": {"name": "r²SCAN", "program": "dft", "known_error": "In our tests on 21 metals, its reflectance near 633 nm missed the measured one by 4 percentage points in the median, but by 19 to 28 in copper, TiN and AuAl₂, and in an earlier test by 38 in VN."}, "notes": ["The spectrum is that of independent particles, without local fields or spin–orbit coupling. The free electrons' damping isn't calculated, but taken as 0.1 eV. The transitions between bands are smeared by 0.1 eV, and their lifetimes, which would smooth peaks and dips, are left out.", "A reflectance is a flat surface's at normal incidence, and the colour is that of its mirror reflection in daylight. They and ε are means over polarisations. The film is free-standing and has that mean ε, and the sunlight is AM1.5G. The sphere is far smaller than the wavelength, and a value for a range is a mean over photon energy.", "These are the figures of the magnetic order that is given, and can change much with that order. The plasma energy and colour can be far off if the moments are false.", "The lowest plasmon is taken as the first energy at which ε₁ rises through zero with an ε₂ under 2, or under 5 if that zero is sharp. The strongest peak of energy loss can lie far higher. Over 8 eV ε₁ often grazes zero, so the plasmon can be many eV wide, and another zero could have counted. Its energy hasn't been tested against measurement.", "The remaining notes are on the crystal's structure and ground state.", "r²SCAN puts the magnetic metals Cr, Fe and Co too low in energy beside many of their compounds, so one that has been made can seem unstable, most of all where that element is among its competing phases.", "r²SCAN can give a metal moments that are too large, or that the real one lacks, and can choose the wrong order."], "structure": {"cell": {"a": 7.111}, "sites": [["Zr", "4a", 0, 0, 0], ["Fe", "16e", 0.6266, 0.6266, 0.6266], ["Sn", "4c", 0.25, 0.25, 0.25]], "relaxed_in": "r²SCAN", "starting_structure": "a calculated one from the Open Quantum Materials Database"}, "values": {"unscreened_plasma_energy_of_free_electrons_eV": 2.32, "lowest_plasmon_eV": 17.37, "interband_onset_eV": null, "reflectance_percent": {"450 nm": 53, "550 nm": 60, "633 nm": 63, "650 nm": 63}, "permittivity_at_633_nm": {"ε1": -3.0, "ε2": 32}, "interband_ε2": {"0.5 eV": 53, "0.75 eV": 44, "1 eV": 27, "1.25 eV": 34, "1.5 eV": 42, "2 eV": 30, "3 eV": 16, "5 eV": 9.5}, "plasmonic_quality_−ε1/ε2_at_633_nm": 0.1, "colour_CIELAB": {"L*": 81, "a*": 1, "b*": 6, "C*": 6}, "sunlight_absorbed_by_an_opaque_piece_percent": 41, "daylight_through_a_10_nm_film_percent": 18, "absorption_of_a_small_sphere_in_water_um2_per_um3": {"400 to 700 nm": 13, "700 to 1350 nm": 3.1}, "mean_interband_ε2_from_800_to_2500_nm": 39}, "ground_state": {"method": "r²SCAN", "program": "dft", "energy_above_hull_meV_per_atom": 65, "magnetic_order": "ferrimagnetic"}, "notes_on_the_results": {"notes": ["The mean ε₁ first rises through zero at 0.30 eV, but with an ε₂ of 65 that is too damped to count as a plasmon. The lowest zero that is sharp, or has little loss, is the plasmon at 17.37 eV.", "Up to 8 eV, the mean ε₂ of the transitions between bands has local peaks of 60 at 0.6 eV and 44 at 1.6 eV. It is already over 1 at 0.3 eV, the lowest energy that is looked at, so no onset is given. A clear window, in which it stays under 1 just above the plasmon, is looked for only where the plasmon lies under 5 eV.", "The absorption of a small sphere of it in water has no strong, clear peak between 0.5 and 5 eV, but rises to 57 μm² per μm³ by 5 eV. The sphere's plasmon needs ε₁ near −3.5 and a small ε₂."]}, "run_times": {"this_property": ["r²SCAN single point with independent-particle optics (6 atoms, 1,024 k-points, 103 bands, k·p interpolation between the k-points, spin-polarised): 83 s on 4 vCPUs (AMD EPYC)."]}}